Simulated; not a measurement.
{"material": "amorphous Hf₅₅Al₄₅ oxide", "family": "optical oxide films and glasses", "design": {"base": "Hf", "second": "Al", "second_percent": 45, "third": null, "third_percent": 0, "fourth": null, "fourth_percent": 0}, "nominal_atomic_percent": {"Al": 16.22, "Hf": 19.82, "O": 63.96}, "method": "One cell of this glass, which learned potentials quenched from the melt and DFT then relaxed. One cell's values scatter about the glass's. Springs kept the hot anions from pairing. So fast a quench leaves more disorder than a real glass has, and the composition may really crystallise or unmix. VASP then calculated the cells in r²SCAN+rVV10 at one k-point, without spin. A cell counts as relaxed if no force is over 0.15 eV/Å. A learned potential proposes how the ions follow a strain or a field, and directions in which it slides are pinned. That can leave one cell's modulus a fifth too high. The moduli are Voigt's averages, an upper bound. Neighbours are counted within 1.32 times the cation's usual distance to its three nearest anions, and their means are over the cations. The mean bond length averages each kind of bond's median. The formation energy is from the elements' crystals and molecules, whose runs had their own cutoff and k-meshes, with no correction. The electrons' responses are plain r²SCAN's. The spectrum is of independent electrons on a finer mesh, with the empty bands raised by HSE06's shift. Tauc's line is fitted where α is 30,000 to 200,000 per cm, and no gap is given where it ends well below the cells' lowest transitions. The index is at 633 nm, from ε∞ in a finite field, with that spectrum's dispersion.", "check_against_measurements": {"summary": "Against measurements on dense films and bulk glasses of oxides and oxynitrides, this method's mean error, and its root-mean-square error in a change, were: density 1% low and 5% (45 cases); Young's modulus 18% low and 21% (29 cases); index 1% high and 3% (34 cases); dielectric constant κ 3% low and 37% (76 cases); Tauc gap 13% low and 23% (31 cases, and 1 with no value). Over amorphous materials of all sorts, they were 1% high and 2% for 50 bond lengths, and 1% high and 13% for 53 coordination numbers. No formation energy or thermal conductivity was compared.", "properties": {"density": {"bar": "met", "least_change_taken_as_resolved": "12%"}, "Young's modulus": {"bar": "missed, with an error in a change of 21% (23% among films), against a bar of 11% and 64% for predicting no change", "least_change_taken_as_resolved": "26%"}, "refractive index": {"bar": "missed, with an error in a change of 4.1% among films, against a bar of 3.5% and 19% for predicting no change", "least_change_taken_as_resolved": "7%"}, "dielectric constant κ": {"bar": "missed, with an error in a change of 37% (45% among films), against a bar of 15% and 90% for predicting no change", "least_change_taken_as_resolved": "57%"}, "Tauc gap": {"bar": "missed, with an error in a change of 23%, against a bar of 9% and 39% for predicting no change", "least_change_taken_as_resolved": "26%"}, "mean bond length": {"bar": "missed, with an error in a change of 2.7% among films, against a bar of 2% and 22% for predicting no change", "least_change_taken_as_resolved": "4%"}, "mean coordination number": {"bar": "missed, with an error in a change of 13% (15% among films), against a bar of 10% and 69% for predicting no change", "least_change_taken_as_resolved": "17%"}}}, "atoms_in_the_cell": {"Al": 16, "Hf": 20, "O": 64}, "density_g_per_cm3": 7.228, "youngs_modulus_gpa": 150.858, "mean_coordination": 5.611, "mean_bond_length_angstrom": 1.997, "formation_energy_ev_per_atom": -3.509, "static_dielectric_constant": 14.603, "refractive_index": 1.946, "tauc_gap_ev": 5.617, "bulk_modulus_gpa": 140.649, "shear_modulus_gpa": 57.09, "electronic_dielectric_constant": 3.694, "hse06_gap_between_levels_at_gamma_ev": 5.346, "failures": [], "structure_from_the_learned_potential": {"cubic_cell_side_angstrom": 10.507, "positions_angstrom": {"Al": [[6.226, 1.442, 7.697], [4.062, 2.959, 8.583], [7.758, 2.81, 2.959], [6.172, 1.522, 4.963], [5.506, 6.835, 3.957], [1.419, 1.854, 9.572], [8.153, 7.13, 7.408], [3.588, 5.038, 3.107], [8.073, 0.387, 9.355], [6.532, 2.227, 0.308], [2.742, 4.594, 0.412], [6.561, 9.135, 5.781], [0.832, 4.781, 8.546], [3.438, 8.183, 5.092], [9.563, 7.846, 4.855], [5.825, 8.712, 8.812]], "Hf": [[6.154, 4.95, 9.271], [1.486, 7.528, 2.019], [6.7, 9.801, 1.919], [2.862, 0.021, 7.56], [9.813, 10.488, 1.277], [3.948, 5.361, 6.123], [1.762, 10.319, 3.724], [10.203, 9.186, 7.93], [1.08, 2.67, 2.282], [9.016, 7.155, 0.121], [3.8, 10.029, 0.368], [5.187, 6.871, 0.917], [9.504, 3.978, 0.181], [4.478, 1.851, 2.657], [9.765, 2.064, 7.352], [9.256, 0.299, 4.635], [3.025, 7.409, 8.813], [9.427, 5.253, 3.351], [7.484, 4.427, 5.884], [1.413, 3.253, 5.323]], "O": [[6.942, 6.386, 0.025], [8.421, 10.483, 2.767], [0.102, 3.12, 9.008], [2.138, 5.697, 9.376], [5.299, 0.825, 0.859], [9.281, 0.052, 6.813], [0.173, 9.335, 4.679], [5.787, 0.327, 3.446], [0.547, 4.097, 3.777], [3.238, 8.032, 0.429], [8.444, 8.858, 0.987], [0.964, 4.164, 0.886], [5.812, 5.657, 5.396], [6.216, 0.295, 6.216], [8.608, 6.273, 4.935], [9.35, 3.773, 6.435], [8.737, 8.029, 8.836], [9.854, 5.486, 9.333], [4.168, 1.566, 7.507], [2.284, 1.885, 3.953], [4.995, 2.607, 4.342], [3.698, 6.514, 4.326], [6.523, 10.394, 8.762], [7.54, 3.74, 10.297], [0.533, 1.592, 0.601], [5.225, 5.627, 2.615], [9.305, 3.124, 2.121], [2.824, 9.849, 5.651], [6.314, 2.746, 1.983], [0.411, 7.491, 0.373], [2.635, 0.526, 9.707], [0.001, 7.025, 3.402], [7.708, 4.306, 3.846], [3.215, 7.149, 6.736], [6.486, 2.81, 6.477], [4.568, 4.485, 7.843], [8.025, 1.798, 8.304], [3.078, 4.25, 4.707], [3.18, 3.441, 2.013], [5.685, 8.886, 0.21], [5.655, 2.614, 9.27], [7.415, 5.54, 7.678], [9.059, 5.591, 1.435], [0.893, 9.485, 1.912], [7.852, 0.994, 0.474], [2.704, 3.137, 9.664], [4.133, 9.3, 8.574], [2.627, 8.513, 3.493], [5.226, 8.333, 5.003], [1.164, 1.173, 7.852], [1.628, 8.828, 8.179], [3.108, 0.335, 2.106], [9.722, 7.651, 6.659], [0.116, 1.707, 5.495], [6.739, 8.208, 7.275], [8.099, 9.006, 4.899], [5.029, 7.002, 9.036], [7.858, 1.826, 4.436], [1.65, 4.359, 7.002], [2.688, 5.892, 1.811], [4.561, 4.994, 0.079], [0.091, 0.991, 3.056], [6.055, 7.95, 2.555], [9.735, 10.35, 9.56]]}}, "structure_relaxed_by_dft": {"cubic_cell_side_angstrom": 10.491, "positions_angstrom": {"Al": [[6.212, 1.435, 7.696], [4.053, 2.968, 8.564], [7.746, 2.798, 2.954], [6.158, 1.531, 4.975], [5.509, 6.811, 3.965], [1.412, 1.856, 9.549], [8.134, 7.116, 7.39], [3.583, 5.027, 3.104], [8.064, 0.37, 9.335], [6.519, 2.22, 0.306], [2.742, 4.587, 0.407], [6.551, 9.123, 5.768], [0.837, 4.78, 8.531], [3.434, 8.167, 5.083], [9.55, 7.83, 4.837], [5.816, 8.695, 8.806]], "Hf": [[6.154, 4.934, 9.253], [1.486, 7.524, 1.999], [6.699, 9.777, 1.92], [2.854, 0.023, 7.552], [9.803, 10.468, 1.266], [3.902, 5.345, 6.12], [1.771, 10.303, 3.728], [10.18, 9.163, 7.909], [1.089, 2.662, 2.284], [9.0, 7.124, 0.111], [3.786, 10.02, 0.373], [5.178, 6.855, 0.925], [9.5, 3.94, 0.184], [4.481, 1.852, 2.656], [9.743, 2.063, 7.337], [9.245, 0.304, 4.616], [3.012, 7.412, 8.81], [9.413, 5.24, 3.343], [7.465, 4.42, 5.865], [1.41, 3.237, 5.324]], "O": [[6.934, 6.37, 0.025], [8.408, 0.01, 2.75], [0.107, 3.122, 8.98], [2.14, 5.689, 9.371], [5.278, 0.833, 0.847], [9.256, 0.048, 6.805], [0.171, 9.315, 4.662], [5.781, 0.331, 3.442], [0.534, 4.072, 3.773], [3.232, 8.021, 0.448], [8.441, 8.832, 0.998], [0.972, 4.155, 0.883], [5.792, 5.63, 5.402], [6.199, 0.292, 6.213], [8.575, 6.271, 4.918], [9.358, 3.776, 6.408], [8.706, 8.025, 8.818], [9.839, 5.477, 9.318], [4.162, 1.566, 7.499], [2.285, 1.879, 3.973], [4.986, 2.619, 4.344], [3.693, 6.499, 4.331], [6.507, 10.374, 8.753], [7.533, 3.725, 10.284], [0.496, 1.617, 0.581], [5.217, 5.61, 2.619], [9.292, 3.112, 2.119], [2.821, 9.832, 5.64], [6.303, 2.746, 1.978], [0.413, 7.504, 0.344], [2.597, 0.514, 9.697], [0.005, 7.01, 3.397], [7.695, 4.297, 3.836], [3.206, 7.151, 6.733], [6.479, 2.8, 6.477], [4.57, 4.489, 7.83], [8.014, 1.792, 8.296], [3.047, 4.25, 4.68], [3.18, 3.433, 2.008], [5.681, 8.872, 0.221], [5.64, 2.611, 9.26], [7.414, 5.524, 7.666], [9.065, 5.572, 1.425], [0.899, 9.471, 1.91], [7.828, 0.977, 0.468], [2.699, 3.131, 9.65], [4.122, 9.296, 8.582], [2.639, 8.496, 3.472], [5.22, 8.319, 4.993], [1.179, 1.205, 7.814], [1.626, 8.825, 8.164], [3.086, 0.358, 2.102], [9.71, 7.628, 6.643], [0.103, 1.693, 5.476], [6.715, 8.187, 7.262], [8.086, 8.994, 4.881], [5.014, 7.002, 9.041], [7.843, 1.827, 4.442], [1.701, 4.365, 6.998], [2.682, 5.877, 1.808], [4.556, 4.982, 0.079], [0.106, 0.987, 3.043], [6.059, 7.927, 2.56], [9.73, 10.331, 9.54]]}}, "run_times": ["melt and quench on the learned potential PET-MAD-S 1.6, 4 runs (97 to 100 atoms): 4,028 to 4,944 s each on 4 vCPUs (AMD EPYC, Intel Xeon).", "r²SCAN+rVV10 relaxation in VASP, 6 runs (97 to 100 atoms): 232 to 399 s each on 16 vCPUs (AMD EPYC, Intel Xeon).", "r²SCAN response to a field in VASP, 4 runs (97 to 100 atoms): 766 to 1,595 s each on 16 vCPUs (AMD EPYC, Intel Xeon).", "r²SCAN+rVV10 force constants in VASP, 4 runs (97 to 100 atoms): 550 to 874 s each on 16 vCPUs (AMD EPYC, Intel Xeon).", "r²SCAN+rVV10 elastic constants in VASP, 6 runs (97 to 100 atoms): 650 to 1,843 s each on 16 vCPUs (AMD EPYC, Intel Xeon).", "HSE06 levels in VASP, 4 runs (97 to 100 atoms): 132 to 432 s each on 16 vCPUs (AMD EPYC, Intel Xeon).", "r²SCAN optical spectrum in VASP, 4 runs (97 to 100 atoms): 400 to 809 s each on 16 vCPUs (AMD EPYC, Intel Xeon).", "melt and quench on the learned potential PET-MAD-S 1.6 (with VASP's single points, to correct its pressure), 2 runs (97 to 100 atoms): 3,298 to 6,639 s each on 4 vCPUs (AMD EPYC, Intel Xeon)."]}